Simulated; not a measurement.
{"formula": "ZnAl2Te4", "space_group": "I-4", "property": "point defect", "of": {"defect": "Al on Zn's site"}, "method": {"name": "DD-RSH-CAM supercell at one k-point, with the atoms held where r²SCAN+rVV10 left them after a search in PBEsol, and corrected for its size", "program": "VASP 6.6.1, with our DFT code for the band gap and the permittivities, and pydefect 0.10.1 for the correction", "known_error": "This sort of defect wasn't checked systematically, but donors' levels deeper than 0.1 eV were 0.4 eV from measured ones on average, and anion vacancies' 0.2 eV."}, "notes": ["Charges from +1 to −1 were calculated, in a supercell of 56 atoms whose images lie 12.0 Å apart. There, at one mean-value k-point, away from Γ, VASP relaxed twelve defect structures with PBEsol, and then, with r²SCAN+rVV10, the best at each charge that the defect held. A relaxation stops, often at its first step in the second functional, once it is predicted to gain under 4 meV more in the first or 8 meV in the second, and that gain is counted. One that runs out of steps may have up to 50 meV left. The size correction (after Kumagai and Oba) uses a static permittivity of 9.6 to 9.8 by axis.", "Only the nearest neighbours are listed, so longer bonds may be left out.", "The remaining notes are on the crystal's structure and ground state.", "The gap in r²SCAN+rVV10 is typically 20 to 30% too narrow, by our tests.", "With spin–orbit coupling a gap in r²SCAN+rVV10 is usually too narrow, so it needn't be nearer the real one than the gap without."], "structure": {"cell": {"a": 6, "c": 11.829}, "sites": [["Zn", "2a", 0, 0, 0], ["Al", "2b", 0, 0, 0.5], ["Al", "2c", 0, 0.5, 0.25], ["Te", "8g", 0.2349, 0.2617, 0.6328]], "relaxed_in": "r²SCAN+rVV10", "starting_structure": "a calculated one from the Materials Project"}, "values": {"host_band_gap_eV": 2.7, "stable_charges": [1, -1], "transition_levels": [{"charges": "+1/-1", "above_valence_band_eV": 2.28, "below_conduction_band_eV": 0.42}]}, "ground_state": {"method": "r²SCAN+rVV10", "program": "our DFT code", "energy_above_hull_meV_per_atom": 0, "magnetic_order": "none"}, "notes_on_the_results": {"notes": ["VASP then ran DD-RSH-CAM on three of the defect's structures and on the perfect cell, with the atoms held. Those are the states that were stable in r²SCAN or might become so, and the hybrid hasn't tested any other charge. The valence-band top is the perfect cell's highest level, moved by r²SCAN's step from its k-point to the true top, and the gap of 2.7 eV is DD-RSH-CAM's by our DFT code. These values leave out spin–orbit coupling, which narrows the ground state's gap by 0.27 eV. DD-RSH-CAM's share of exact exchange falls from 100% at short range to 14% at long range, which is the inverse of the crystal's electronic permittivity, and is half way between at 0.4 Å.", "As the Fermi level rises through the gap, the defect's charge goes from +1 to −1. (+1/−1) lies 2.28 eV above the valence-band top and 0.42 eV below the conduction-band bottom. It takes more than one electron at once (negative U), and there the charge 0 lies 0.36 eV higher by a hydrogen-like estimate.", "Counting from the valence-band top, the study from r²SCAN+rVV10's energies, in HSE06's gap of 2.4 eV, has (+1/−1) at 2.13 eV. That puts (+1/−1) 0.31 eV below HSE06's conduction-band bottom.", "At a charge of +1, it has 4 Te at 2.66 Å, where Zn had 4 Te at 2.65 Å. At a charge of −1, it has 3 Te at 2.73 to 2.84 Å and 2 Al at 2.84 to 2.94 Å, where Zn had 4 Te at 2.65 Å (of which 1 Te is now 4.28 Å away), and lies 1.8 Å off the site."]}, "run_times": {"this_property": ["Our DFT code, r²SCAN DFPT permittivity and Born charges with their ground state (7 atoms, 75 k-points, 7×7×7 k-mesh for the density and further k-points of its own for the field's response): 25 s on 16 vCPUs (AMD EPYC).", "Our DFT code, RPA@r²SCAN dielectric matrix at one q-point with its ground state (7 atoms, 4 k-points, 888 empty bands, 150 eV screening cutoff): 17 s on 16 vCPUs (AMD EPYC).", "Our DFT code, DD-RSH-CAM single point (7 atoms, 4×4×4 k-mesh): 52 s on 16 vCPUs (AMD EPYC).", "Our DFT code, DD-RSH-CAM's screened stand-in single point with band energies (7 atoms, 4×4×4 k-mesh, bands at 2 k-points): 67 s on 16 vCPUs (AMD EPYC).", "Our DFT code, r²SCAN single point, 2 runs (7 atoms): 8 s (4×4×4 k-mesh) and 13 s (200 k-points) on 4 vCPUs (AMD EPYC).", "Our DFT code, r²SCAN single point with band energies, 3 runs (7 atoms): from 8 s (5×5×5 k-mesh, bands at 4 k-points) to 15 s (4×4×4 k-mesh, bands at 62 k-points) on 4 vCPUs (AMD EPYC), summing to 37 s.", "Our DFT code, HSE06 single point with band energies (7 atoms, 4×4×4 k-mesh, bands at 2 k-points): 48 s on 16 vCPUs (AMD EPYC).", "Our DFT code, r²SCAN DFPT Γ-point phonons, permittivity and Born charges with their ground state (7 atoms, 75 k-points, 7×7×7 k-mesh for the density and further k-points of its own for the field's response): 44 s on 16 vCPUs (AMD EPYC).", "pydefect, finite-size charge corrections, 13 runs: 2 to 3 s each on 4 vCPUs, summing to 34 s.", "Its runs, timed or not, include those on the perfect crystal, and the semilocal search for the defect's structures."]}}